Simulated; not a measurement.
{"formula": "Ag2WO4", "space_group": "Fd-3m", "property": "band gap", "method": {"name": "HSE06, without phonons or spin–orbit coupling, but for the values that name the coupling", "program": "dft", "known_error": "In our tests on 25 oxides of early transition metals to which it gave 2 to 4 eV, HSE06 missed the measured gap, mostly an edge of absorption, by 0.4 eV on average, and was usually too wide."}, "notes": ["The change that spin–orbit coupling makes to the gap is from HSE06 made self-consistent with it."], "caution": "The crystal's structure or ground state is in some doubt; see the notes after the results.", "structure": {"origin_choice": 2, "cell": {"a": 9.345}, "sites": [["Ag", "16c", 0, 0, 0], ["W", "8b", 0.375, 0.375, 0.375], ["O", "32e", 0.2646, 0.2646, 0.2646]], "relaxed_in": "r²SCAN", "starting_structure": "a calculated one from the Open Quantum Materials Database"}, "values": {"band_gap_eV": 3.31, "gap_type": "direct", "valence_top_at": "Γ", "conduction_bottom_at": "Γ", "least_direct_gap_eV": 3.31, "band_gap_with_spin_orbit_eV": 3.22, "least_direct_gap_with_spin_orbit_eV": 3.22}, "measured": ["Measured: band gap 3.21 eV (powder, diffuse reflectance)."], "ground_state": {"method": "r²SCAN", "program": "dft", "energy_above_hull_meV_per_atom": 16, "band_gap_eV": 2.11, "band_gap_with_spin_orbit_eV": 2.03, "magnetic_order": "none"}, "notes_on_the_results": {"notes": ["The remaining notes are on the crystal's structure and ground state.", "The crystal lies 16 meV per atom above another structure of this formula, one from the Materials Project in space group Pnnm."]}, "run_times": {"this_property": ["HSE06 single point (14 atoms, 4×4×4 k-mesh): 18 s on 16 vCPUs (Intel Xeon).", "HSE06 single point (14 atoms, 16 k-points): 8 s on 16 vCPUs (AMD EPYC).", "HSE06+SOC single point (14 atoms, 16 k-points): 34 s on 16 vCPUs (AMD EPYC).", "Together these used 16 vCPU-minutes."]}}